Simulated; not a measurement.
{"formula": "NiSbTe3", "space_group": "C2/m", "property": "electric field gradients and quadrupole couplings", "method": {"name": "r²SCAN+rVV10", "program": "our DFT code", "known_error": "In our tests on 74 crystals, 83 quadrupole couplings of various elements lay typically 10% from the measured ones, and within 25% four times in five, though small ones can be far off."}, "notes": ["The gradients are for atoms at rest. Vzz is the tensor's principal value of largest size. A coupling is the size of eQVzz/h, for the isotope's tabulated quadrupole moment Q (Stone, IAEA, INDC(NDS)-0833, 2021). A site's number counts its element's sites in the structure's order.", "Spin–orbit coupling is left out, which can move the gradients at and beside Sb and Te. In our tests it moved some heavy elements' by next to nothing, and Bi's in Bi₂Se₃ by over half.", "The gradient at Ni is less sure than the known error says. In our repeats of gradients over 0.3 × 10²¹ V/m² that passed our other checks, our DFT code's and VASP's sizes differed by over a quarter at 17 of 48 sites of Ni and 12 of 44 of Ir, against 4% of all others."], "caution": "Some of these results are doubtful; see the notes after them.", "values": {"sites": {"Ni": {"Vzz_1e21_V_per_m2": 0.73, "asymmetry": 0.66, "isotope": "61Ni", "quadrupole_coupling_size_MHz": 2.87, "highest_NQR_line_MHz": 1.53}, "Sb": {"Vzz_1e21_V_per_m2": -11.5, "asymmetry": 0.57, "Vzz_axis": "towards a neighbouring Sb", "isotope": "121Sb", "quadrupole_coupling_size_MHz": 152, "highest_NQR_line_MHz": 43.1}, "Te1": {"Vzz_1e21_V_per_m2": 8.15, "asymmetry": 0.53}, "Te2": {"Vzz_1e21_V_per_m2": -28.3, "asymmetry": 0.22}, "Te3": {"Vzz_1e21_V_per_m2": -20.3, "asymmetry": 0.94}}}, "structure": {"cell": {"a": 11.977, "b": 3.931, "c": 11.576, "beta": 101.46}, "sites": [["Ni", "4i", 0.2206, 0, 0.1372], ["Sb", "4i", 0.0148, 0, 0.6334], ["Te", "4i", 0.1559, 0, 0.9104], ["Te", "4i", 0.3093, 0, 0.3599], ["Te", "4i", 0.4108, 0, 0.8308]], "relaxed_in": "r²SCAN+rVV10", "starting_structure": "a calculated one from the Alexandria database"}, "ground_state": {"method": "r²SCAN+rVV10", "program": "our DFT code", "energy_above_hull_meV_per_atom": 100, "magnetic_order": "none"}, "notes_on_the_results": {"notes": ["By Löwdin's projections, Sb's p orbital along the axis of Vzz holds 1.07 electrons, and the two across it 0.95 each on average. These counts move charge from anions to cations, so they compare only between sites with like neighbours, and to about 0.03 electron. In our tests an imbalance of under 0.2 electron followed the gradient poorly.", "At Ni, Te1, Te2 and Te3, a coarser mesh of k-points may change the gradient by up to a quarter, or by 0.04 × 10²¹ V/m² where it is small.", "Where the asymmetry is near 1, Vzz's sign and axis say little."]}, "run_times": {"this_property": ["Our DFT code, r²SCAN+rVV10 single point with electric field gradients, 2 runs (10 atoms): 22 s (768 k-points) and 34 s (1,568 k-points) on 16 vCPUs (AMD EPYC).", "Our DFT code, r²SCAN+rVV10 single point (10 atoms, 400 k-points): 17 s on 16 vCPUs (AMD EPYC).", "Together these used 19 vCPU-minutes."]}}